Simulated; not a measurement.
{"subject": "A step of wet etching: the Ge–H bond of Ge(SiH₃)₂F–H, attacked in water by HO₂⁻, as an oxidant, with 3 further water molecules", "context": "The cluster is a free molecule that stands for one site of SiGe, with no lattice to hold it. The etchant is met in the SC-1 clean. Clusters and etchants are crossed systematically, so this needn't be a workable etch, and one step's rate isn't a film's etch rate.", "cluster_smiles": "[F][Ge:1]([SiH3])([SiH3])[H:2]", "etchant_smiles": "[O-:3][OH:4]", "numbered_atoms": "1 is the centre, 2 leaves it, and 3 or an atom like it attacks, and parts from 4. Protons on N, O, S and halogens are free to move, so the names are of the starting forms.", "total_charge": -1, "method": {"search": "A learned potential (OrbMol-v2), with a correction for the solvent that we fitted to DFT, searched at random for the complexes, intermediates and saddles, with protons passing directly or by way of the other molecules. It kept only paths on which the named etchant breaks the named bond, though a water may bind the centre too, and which leave the cluster's other bonds whole. So an attack by another of the molecules, on another bond or on a capping group may be faster. Most of that search ran on a quicker network that we taught to copy the potential, which then refined the lowest. All structures are closed shells, so no path by way of radicals, or of the solid's own electrons and holes, was searched.", "structures_and_vibrations": "B3LYP-D4 in PySCF, in a C-PCM continuum of water with SMD's radii (but at least 2 Å for metals), then converged the lowest candidates, followed each saddle downhill to both its ends by relaxations in short steps, and gave the vibrations, by differences of its forces. Its basis is def2-SVP on H to F, and def2-TZVP on heavier atoms without the main groups' f functions, with diffuse functions on N, chalcogens and halogens. Every structure, vibration and energy here is from DFT or beyond. ", "energies": "Final energies are single points by PySCF, in the def2-TZVPD basis with density fitting, in SMD's continuum of water at 25 °C, with SMD18's radii for Br and I and at least 2 Å for each metal. Elements past Kr have def2's scalar-relativistic core potentials, and there is no other relativity, no spin–orbit coupling and no counterpoise correction. The second continuum is C-PCM, with 1.2 times the van der Waals radii (1.32 Å for H, and at least 2.4 Å for metals) and no surface tensions. The values in a vacuum are on the same structures. There most ions with two or more negative charges don't bind their last electrons, which only the basis holds in. CCSD(T) is a composite estimate of its basis limit in a vacuum, with ωB97M-V's solvation energy added: Hartree–Fock in quadruple zeta, MP2's correlation extrapolated from triple and quadruple zeta (both by PySCF), and Psi4's DLPNO-CCSD(T) less its local MP2 in triple zeta, with its normal cut-offs, but for a tight one on pairs and looser ones on triples. The bases are jun-cc-pV(n+d)Z for H, B to F and Al to Cl, cc-pwCVnZ for the d block, and aug-cc-pwCVnZ less its highest diffuse shell for the heavier p block, with core potentials from Cu on. The d block's outer cores and the heavier p block's d shells are correlated, and other cores are frozen. On 14 small reactions of ours, the local approximation was 0.014 eV (0.6% of their mean size) from canonical CCSD(T) on average, and at most 0.04 eV (3%), and bound every complex a little too weakly.", "charges_and_bond_orders": "Charges, Wiberg's bond orders (both in intrinsic atomic orbitals) and frontier levels are ωB97M-V's in SMD. Atoms are numbered by their lines in that point's own structure, and angles are in degrees.", "free_energies": "A free energy adds to each method's energy the zero-point and thermal terms of a rigid rotor and harmonic oscillator, with Grimme's free-rotor entropy for soft modes, at 1 mol/L. Each state is the lowest arrangement that was found for it, with no symmetry number or entropy of conformers, so values are for one bond. Changes of conformer and of hydrogen bonds, the moves of protons away from an intermediate's centre or within the reactants' and products' complexes, and a metal's uptake of water are all taken to be fast.", "barriers_and_rates": "The barrier is the largest rise in free energy along the path, from the separate reactants, their complex, or any intermediate that is reached before that rise's top. B3LYP-D4, with estimated thermal terms, judges which minima off the path are so reached. But where such a minimum seemed deep enough to raise the barrier, and its way in lay within about 30 kJ/mol of that top, ωB97M-V at 25 °C settles it for all methods. Every method's barrier is along the path that is lowest by ωB97M-V, which needn't be its own lowest. Rates are Eyring's, with no tunnelling or recrossing. The continuum is that of pure water at 25 °C at every temperature, which is a rough stand-in for a hot or concentrated bath, and its own entropy is counted in the energy. Bringing molecules together costs a gas's entropy here, so a barrier from the separate reactants probably grows too fast with temperature, by roughly 15 kJ/mol in 100 K, and these rates give no reliable activation energy."}, "known_errors": "These calculations missed their check against measurements, in every method. On 31 measured rates of molecules in water, ωB97M-V's barriers are 13 kJ/mol (17%) off on average, which is over a hundredfold in rate. It orders 49 of 53 clearly different pairs of molecules' rates rightly, but its differences are about as far off as the measured ones are large. Against 19 etch rates of Si, Ge and their compounds, each taken as one site's barrier, it's 27 kJ/mol (30%) off, and orders only 16 of 21 clear pairs rightly, so it doesn't predict selectivities. Its 22 activation energies are 30 kJ/mol (51%) too low on average. No molecule tested an oxidation, fluoride's attack on Si, or any bond of Si or Ge but Si–O, and nothing tested HfO₂, ZrO₂, a low-k film or any III–V compound but AlN. For bonds of Ge, ωB97M-V rightly makes SiGe slower than Si in TMAH, but with a barrier 40 kJ/mol (46%) too high. That of Ge in H₂O₂ is 57 (83%) too high, which wrongly makes it slower than Si there, though it really etches far faster. In our oxidations by peroxides, ωB97M-V is on average 14 kJ/mol (about 12% of the barrier) above CCSD(T) at 100 highest saddles whose O–O is over 1.7 Å, by up to 49, but on average level with it at 292 shorter ones. So a barrier with a long O–O is probably too high, and its choice between two mechanisms with unlike O–O lengths is unreliable. The products' complex is the lowest oxidised form that was found, which may lie further steps beyond the last saddle. In our own tests, three new searches in place of the one, with an earlier and less thorough way of following them up, moved 102 barriers by 4 kJ/mol (6%) on average, 13 of them by over 10, and by at most 26. Converging and vibrating the structures again in a triple-zeta basis on every atom moved 21 smaller cases' barriers by 1.2 kJ/mol (1.4%) on average, and by at most 4. The forces leave out the grid's response. Adding it, on a finer grid, moved 34 structures' free energies by 0.3 kJ/mol on average (0.4% of a typical barrier), and by at most 3.", "separate_reactants": {"about": "The zero of every level is the cluster alone at 1 mol/L, and the etchant together with its waters at 1 mol/L, each in the continuum. The etchant's waters are arranged as in a further search, for forms with fewer hydrogen bonds, whose softer vibrations lower the free energy. ", "cluster": {"centre": "Ge2", "centre's_charge": 0.55, "centre's_neighbours": [{"atoms": "Ge2–H5", "group": "H, which leaves", "length_ang": 1.543, "bond_order": 0.94, "charge": -0.08}, {"atoms": "Ge2–F1", "group": "F", "length_ang": 1.828, "bond_order": 0.58, "charge": -0.61, "hydrogen_bonds_accepted": 0, "angle_from_the_leaving_atom": 102}, {"atoms": "Ge2–Si3", "group": "SiH₃", "length_ang": 2.4, "bond_order": 0.97, "charge": 0.44, "angle_from_the_leaving_atom": 113}, {"atoms": "Ge2–Si4", "group": "SiH₃", "length_ang": 2.4, "bond_order": 0.97, "charge": 0.44, "angle_from_the_leaving_atom": 113}], "highest_filled_eV": -9.676, "lowest_empty_eV": 0.758}, "etchant_with_its_waters": {"molecules": "HO₂⁻ + 3 H₂O", "highest_filled_eV": -8.871, "imaginary_modes_counted_as_real_per_cm": ["54i"]}}, "mechanism": "oxidation in several steps", "lowest_path_found": [{"point": "the reactants' complex", "molecules": "GeSi₂H₇F + HO₂⁻ + 3 H₂O", "free_energy_at_25_C_kJ_per_mol": {"ωB97M-V": 22.6, "PBE0-D3(BJ)": 27.1, "r²SCAN-D4": 23.8, "LC-ωPBE-D3(BJ)": 25.9, "ωB97M-V in C-PCM": 21.6}, "energy_without_thermal_terms_by_ωB97M-V_kJ_per_mol": -38.5, "centre": "Ge2", "centre's_charge": 0.53, "centre's_neighbours": [{"atoms": "Ge2–H5", "group": "H, which leaves", "length_ang": 1.536, "bond_order": 0.94, "charge": -0.08}, {"atoms": "Ge2–F1", "group": "F", "length_ang": 1.868, "bond_order": 0.51, "charge": -0.65, "hydrogen_bonds_accepted": 0, "angle_from_the_leaving_atom": 98}, {"atoms": "Ge2–Si3", "group": "SiH₃", "length_ang": 2.392, "bond_order": 0.97, "charge": 0.44, "angle_from_the_leaving_atom": 116}, {"atoms": "Ge2–Si4", "group": "SiH₃", "length_ang": 2.396, "bond_order": 0.97, "charge": 0.43, "angle_from_the_leaving_atom": 117}]}, {"point": "held point 1", "what": "No lower saddle was found for this part, in which Ge2–O6 forms. In its place this is the structure relaxed with Ge2–O6 held apart, from which DFT falls to the bonded side when it's let go.", "force_left_on_that_bond_eV_per_ang": 0.11, "free_energy_at_25_C_kJ_per_mol": {"ωB97M-V": 26.5, "PBE0-D3(BJ)": 30.4, "r²SCAN-D4": 26.1, "LC-ωPBE-D3(BJ)": 29.4, "ωB97M-V in C-PCM": 30.0}, "energy_without_thermal_terms_by_ωB97M-V_kJ_per_mol": -31.1, "centre": "Ge2", "centre's_charge": 0.54, "centre's_neighbours": [{"atoms": "Ge2–H5", "group": "H, which leaves", "length_ang": 1.545, "bond_order": 0.94, "charge": -0.09}, {"atoms": "Ge2–F1", "group": "F", "length_ang": 1.837, "bond_order": 0.56, "charge": -0.62, "hydrogen_bonds_accepted": 0, "angle_from_the_leaving_atom": 101}, {"atoms": "Ge2–Si3", "group": "SiH₃", "length_ang": 2.397, "bond_order": 0.97, "charge": 0.43, "angle_from_the_leaving_atom": 114}, {"atoms": "Ge2–Si4", "group": "SiH₃", "length_ang": 2.398, "bond_order": 0.97, "charge": 0.44, "angle_from_the_leaving_atom": 112}, {"atoms": "Ge2–O6", "group": "O(O)", "length_ang": 3.456, "bond_order": 0, "charge": -0.55, "hydrogen_bonds_accepted": 3, "angle_from_the_leaving_atom": 82}], "other_imaginary_modes_counted_as_real_per_cm": ["9i"]}, {"point": "intermediate 1", "what": "an adduct", "molecules": "GeSi₂H₈O₂F⁻ + 3 H₂O", "free_energy_at_25_C_kJ_per_mol": {"ωB97M-V": -6.0, "PBE0-D3(BJ)": 2.0, "r²SCAN-D4": -5.9, "LC-ωPBE-D3(BJ)": 0.3, "ωB97M-V in C-PCM": -12.4}, "energy_without_thermal_terms_by_ωB97M-V_kJ_per_mol": -79.7, "centre": "Ge2", "centre's_charge": 0.51, "centre's_neighbours": [{"atoms": "Ge2–H5", "group": "H, which leaves", "length_ang": 1.541, "bond_order": 0.92, "charge": -0.1}, {"atoms": "Ge2–F1", "group": "F", "length_ang": 2.104, "bond_order": 0.28, "charge": -0.69, "hydrogen_bonds_accepted": 1, "angle_from_the_leaving_atom": 87}, {"atoms": "Ge2–Si3", "group": "SiH₃", "length_ang": 2.391, "bond_order": 0.96, "charge": 0.41, "angle_from_the_leaving_atom": 121}, {"atoms": "Ge2–Si4", "group": "SiH₃", "length_ang": 2.388, "bond_order": 0.97, "charge": 0.43, "angle_from_the_leaving_atom": 119}, {"atoms": "Ge2–O6", "group": "O(O)", "length_ang": 2.015, "bond_order": 0.46, "charge": -0.53, "hydrogen_bonds_accepted": 1, "angle_from_the_leaving_atom": 86}]}, {"point": "saddle 1", "what": "Between the two ends of its descents, Ge2–O8 forms, H5–O6 forms, Ge2–H5 breaks, O6–O7 breaks and H18 moves from O8 to O7.", "unstable_mode_per_cm": "898i", "that_mode_mostly_changes": ["H5–O6"], "free_energy_at_25_C_kJ_per_mol": {"ωB97M-V": 111.7, "PBE0-D3(BJ)": 100.9, "r²SCAN-D4": 65.7, "LC-ωPBE-D3(BJ)": 139.5, "ωB97M-V in C-PCM": 102.4}, "energy_without_thermal_terms_by_ωB97M-V_kJ_per_mol": 46.2, "centre": "Ge2", "centre's_charge": 0.67, "centre's_neighbours": [{"atoms": "Ge2–H5", "group": "H, which leaves", "length_ang": 1.662, "bond_order": 0.57, "charge": -0.01}, {"atoms": "Ge2–F1", "group": "F", "length_ang": 1.913, "bond_order": 0.44, "charge": -0.67, "hydrogen_bonds_accepted": 0, "angle_from_the_leaving_atom": 92}, {"atoms": "Ge2–Si3", "group": "SiH₃", "length_ang": 2.395, "bond_order": 0.95, "charge": 0.41, "angle_from_the_leaving_atom": 118}, {"atoms": "Ge2–Si4", "group": "SiH₃", "length_ang": 2.395, "bond_order": 0.95, "charge": 0.42, "angle_from_the_leaving_atom": 115}, {"atoms": "Ge2–O6", "group": "O(O)", "length_ang": 1.971, "bond_order": 0.51, "charge": -0.56, "hydrogen_bonds_accepted": 1, "angle_from_the_leaving_atom": 50}], "other_changing_bonds": [{"atoms": "H5–O6", "length_ang": 1.554, "bond_order": 0.29}, {"atoms": "O6–O7", "length_ang": 1.787, "bond_order": 0.59}]}, {"point": "the products' complex", "molecules": "GeSi₂H₈O₂F⁻ + 3 H₂O", "free_energy_at_25_C_kJ_per_mol": {"ωB97M-V": -374.2, "PBE0-D3(BJ)": -362.8, "r²SCAN-D4": -370.3, "LC-ωPBE-D3(BJ)": -370.2, "ωB97M-V in C-PCM": -370.4}, "energy_without_thermal_terms_by_ωB97M-V_kJ_per_mol": -457.1, "centre": "Ge2", "centre's_charge": 0.87, "centre's_neighbours": [{"atoms": "Ge2–H5", "group": "H(O), which leaves", "length_ang": 2.336, "bond_order": 0, "charge": 0.39}, {"atoms": "Ge2–F1", "group": "F", "length_ang": 2.205, "bond_order": 0.23, "charge": -0.7, "hydrogen_bonds_accepted": 1}, {"atoms": "Ge2–Si3", "group": "SiH₃", "length_ang": 2.391, "bond_order": 0.94, "charge": 0.42}, {"atoms": "Ge2–Si4", "group": "SiH₃", "length_ang": 2.39, "bond_order": 0.94, "charge": 0.41}, {"atoms": "Ge2–O6", "group": "OH", "length_ang": 1.853, "bond_order": 0.68, "charge": -0.84, "hydrogen_bonds_accepted": 1}, {"atoms": "Ge2–O8", "group": "OH", "length_ang": 1.902, "bond_order": 0.61, "charge": -0.89, "hydrogen_bonds_accepted": 1}]}], "barrier": {"at_25_C_kJ_per_mol": {"ωB97M-V": 117.6, "PBE0-D3(BJ)": 100.9, "r²SCAN-D4": 71.6, "LC-ωPBE-D3(BJ)": 139.5, "ωB97M-V in C-PCM": 114.8}, "range_over_the_methods_kJ_per_mol": 67.9, "that_range_as_percent_of_ωB97M-V's_barrier": 58, "by_ωB97M-V_it_runs": "from intermediate 1 to saddle 1", "its_parts_by_ωB97M-V_kJ_per_mol": {"energy_in_a_vacuum": 115.8, "the_continuum": 10.1, "zero_point_energy": -8.7, "thermal_enthalpy": -0.9, "minus_T_times_entropy": 1.3}, "the_same_rise_by_the_structures'_B3LYP-D4_kJ_per_mol": 92.5}, "rates": [{"celsius": 25, "barrier_by_ωB97M-V_kJ_per_mol": 117.6, "log10_of_the_rate_per_second_with_1_mol_per_L_of_etchant": {"ωB97M-V": -7.8, "PBE0-D3(BJ)": -4.9, "r²SCAN-D4": 0.3, "LC-ωPBE-D3(BJ)": -11.6, "ωB97M-V in C-PCM": -7.3}, "log10_of_the_dilute_rate_constant_from_the_separate_reactants_by_ωB97M-V_L_per_mol_s": -6.8}, {"celsius": 80, "barrier_by_ωB97M-V_kJ_per_mol": 122.6, "log10_of_the_rate_per_second_with_1_mol_per_L_of_etchant": {"ωB97M-V": -5.3, "PBE0-D3(BJ)": -3.7, "r²SCAN-D4": 1.5, "LC-ωPBE-D3(BJ)": -9.4, "ωB97M-V in C-PCM": -4.2}}], "other_minima": [{"point": "intermediate 2", "what": "an adduct", "molecules": "GeSi₂H₈OF⁻ + H₂O₂ + 2 H₂O", "free_energy_at_25_C_kJ_per_mol": {"ωB97M-V": 6.3, "PBE0-D3(BJ)": 10.9, "r²SCAN-D4": 6.1, "LC-ωPBE-D3(BJ)": 9.8, "ωB97M-V in C-PCM": -2.0}, "energy_without_thermal_terms_by_ωB97M-V_kJ_per_mol": -69.3, "centre": "Ge2", "centre's_charge": 0.5, "centre's_neighbours": [{"atoms": "Ge2–H5", "group": "H, which leaves", "length_ang": 1.535, "bond_order": 0.94, "charge": -0.09}, {"atoms": "Ge2–F1", "group": "F", "length_ang": 2.289, "bond_order": 0.19, "charge": -0.72, "hydrogen_bonds_accepted": 1, "angle_from_the_leaving_atom": 83}, {"atoms": "Ge2–Si3", "group": "SiH₃", "length_ang": 2.385, "bond_order": 0.97, "charge": 0.43, "angle_from_the_leaving_atom": 116}, {"atoms": "Ge2–Si4", "group": "SiH₃", "length_ang": 2.386, "bond_order": 0.97, "charge": 0.42, "angle_from_the_leaving_atom": 119}, {"atoms": "Ge2–O8", "group": "OH", "length_ang": 1.941, "bond_order": 0.56, "charge": -0.88, "hydrogen_bonds_accepted": 1, "angle_from_the_leaving_atom": 93}]}], "net_reaction": {"about": "That bond's reaction with the neutral reagent, between separate molecules in the continuum with no explicit water, each at 1 mol/L but for water, which is pure. The path's own products may differ from these, as by taking up water. Against eight measured equilibria, ωB97M-V's net reactions are 28 kJ/mol (109%) too favourable for the four in which HF replaces a borate's OH, and 6 (47%) off on average for the rest.", "smiles": "OO + [F][GeH]([SiH3])[SiH3] >> O + [OH][Ge]([F])([SiH3])[SiH3]", "free_energy_at_25_C_kJ_per_mol": {"ωB97M-V": -372.3, "PBE0-D3(BJ)": -366.9, "r²SCAN-D4": -370.1, "LC-ωPBE-D3(BJ)": -372.0, "CCSD(T)": -382.2, "ωB97M-V in C-PCM": -367.8}, "energy_without_thermal_terms_by_ωB97M-V_kJ_per_mol": -390.5}, "other_saddles_or_held_points": {"about": "These are the structures' own B3LYP-D4 energies, with no thermal terms, above the reactants' complex. None is on the paths above.", "list": [{"between": ["intermediate 2", "an adduct"], "is_a_saddle": true, "energy_kJ_per_mol": -2.5, "changing_bonds_ang": ["F–Ge 1.97", "Ge–O 2.22", "O–H 1.31", "O–H 1.13"]}, {"between": ["the reactants' complex", "an adduct"], "is_a_saddle": false, "energy_kJ_per_mol": 9.4, "changing_bonds_ang": ["Ge–O 3.46"]}, {"between": ["the products' complex", "intermediate 2"], "is_a_saddle": true, "energy_kJ_per_mol": 88.4, "changing_bonds_ang": ["Ge–H 1.65", "Ge–O 2.57", "H–O 1.32", "O–O 1.76"]}, {"between": ["the reactants' complex", "the products' complex"], "is_a_saddle": true, "energy_kJ_per_mol": 88.5, "changing_bonds_ang": ["Ge–H 1.67", "Ge–O 2.69", "H–O 1.28", "O–O 1.75"]}, {"between": ["the products' complex", "an adduct"], "is_a_saddle": true, "energy_kJ_per_mol": 89.1, "changing_bonds_ang": ["Ge–H 1.64", "Ge–O 2.51", "H–O 1.35", "O–O 1.75"]}]}, "starts_in_the_search": 7104, "series": ["Ge–H, with F or SiH₃ on the centre, in which what changes is the number of SiH₃ groups on the centre", "MF–H with two M′H₃ groups, in which what changes is the elements M and M′", "Ge(SiH₃)₂F–H with each etchant"], "structures_ang": {"the separate cluster": ["F 0.596 1.262 1.835", "Ge -0.312 0.714 0.346", "Si 1.343 0.809 -1.389", "Si -1.182 -1.435 0.966", "H -1.403 1.798 0.210", "H 0.710 0.418 -2.673", "H 1.881 2.188 -1.490", "H 2.442 -0.135 -1.065", "H -2.054 -1.297 2.159", "H -0.053 -2.347 1.273", "H -1.967 -1.975 -0.172"], "the reactants' complex": ["F -2.808 2.296 -0.110", "Ge -1.278 1.228 -0.194", "Si 0.423 2.768 0.480", "Si -1.449 0.570 -2.491", "H -1.682 0.178 0.852", "O 0.699 -1.462 0.627", "O 0.877 -0.201 -0.081", "O 3.115 -2.508 0.769", "O -1.394 -2.573 -0.529", "O 0.515 -0.572 3.124", "H 1.528 2.768 -0.510", "H 0.958 2.386 1.812", "H -0.139 4.142 0.565", "H -0.269 -0.225 -2.913", "H -2.686 -0.224 -2.703", "H -1.525 1.799 -3.325", "H 1.201 -0.475 -0.956", "H 2.189 -2.120 0.695", "H 3.207 -3.079 -0.007", "H -0.605 -2.139 -0.076", "H -2.150 -2.028 -0.268", "H 0.577 -0.905 2.178", "H 0.695 0.377 3.059"], "held point 1": ["F 0.106 -3.399 -1.855", "Ge 0.274 -1.892 -0.816", "Si -0.611 -0.218 -2.285", "Si -0.845 -2.559 1.196", "H 1.807 -1.821 -0.639", "O 0.447 1.107 0.892", "O 0.792 1.143 2.312", "O -2.136 0.603 0.780", "O 0.088 3.658 0.283", "O 2.741 1.050 -0.393", "H -2.076 -0.411 -2.420", "H 0.024 -0.419 -3.614", "H -0.317 1.149 -1.803", "H -0.539 -1.616 2.299", "H -2.309 -2.631 0.974", "H -0.341 -3.909 1.561", "H 0.646 0.224 2.593", "H -1.151 0.807 0.825", "H -2.510 1.323 0.253", "H 0.243 2.693 0.519", "H 0.921 3.950 -0.115", "H 1.863 1.037 0.102", "H 2.885 0.129 -0.652"], "intermediate 1": ["F -1.729 -0.101 -1.565", "Ge -0.448 0.702 -0.102", "Si 1.293 -0.325 -1.379", "Si -1.277 2.840 -0.770", "H -1.252 -0.111 0.931", "O 0.678 1.310 1.454", "O 1.776 2.135 0.979", "O -1.888 -2.610 -0.829", "O -0.011 -3.134 1.235", "O 1.641 -1.076 2.266", "H 2.625 -0.245 -0.725", "H 0.982 -1.756 -1.626", "H 1.387 0.356 -2.699", "H -2.756 2.885 -0.617", "H -0.694 3.946 0.036", "H -0.953 3.087 -2.200", "H 1.509 3.024 1.268", "H -2.769 -2.739 -0.446", "H -1.877 -1.663 -1.133", "H -0.622 -2.837 0.527", "H 0.507 -2.347 1.512", "H 2.526 -1.180 1.886", "H 1.352 -0.162 1.996"], "saddle 1": ["F 0.895 -1.219 3.198", "Ge 0.149 -0.757 1.497", "Si 1.262 1.356 1.319", "Si -2.145 -1.030 2.130", "H 0.853 -2.080 0.777", "O 0.125 -1.347 -0.383", "O -0.717 -0.478 -1.699", "O -1.888 1.386 -0.164", "O 2.620 -0.848 -1.543", "O 1.042 0.664 -3.369", "H 1.201 1.885 -0.065", "H 0.630 2.332 2.245", "H 2.687 1.197 1.712", "H -2.263 -2.237 2.990", "H -3.009 -1.210 0.938", "H -2.612 0.144 2.911", "H -1.288 -1.201 -2.001", "H -1.488 0.703 -0.768", "H -1.490 2.223 -0.443", "H 2.304 -0.255 -2.254", "H 1.781 -1.084 -1.084", "H 1.007 1.609 -3.158", "H 0.347 0.246 -2.788"], "the products' complex": ["F 1.303 0.507 1.669", "Ge -0.219 0.919 0.129", "Si 0.207 3.159 0.847", "Si -1.408 -0.746 1.365", "H 1.925 0.222 -0.481", "O 1.103 0.268 -0.995", "O -1.950 -1.299 -2.500", "O -1.465 1.127 -1.294", "O 0.594 -2.312 -1.707", "O 2.544 -1.784 1.451", "H 1.649 3.471 0.671", "H -0.587 4.153 0.073", "H -0.146 3.299 2.283", "H -0.668 -2.032 1.297", "H -2.782 -0.963 0.840", "H -1.512 -0.326 2.785", "H -1.114 -1.763 -2.280", "H -1.173 1.788 -1.941", "H -1.818 -0.402 -2.105", "H 0.823 -1.388 -1.427", "H 0.467 -2.796 -0.878", "H 2.062 -0.919 1.546", "H 2.166 -2.182 0.652"], "intermediate 2": ["F -0.457 1.249 1.835", "Ge 0.428 -0.585 0.789", "Si 1.012 -1.093 3.045", "Si -1.869 -0.784 0.177", "H 1.286 0.474 0.084", "O 0.711 -1.498 -2.730", "O 1.515 -0.309 -2.899", "O 1.234 -2.040 -0.210", "O -0.414 2.964 -0.054", "O -0.249 1.681 -2.454", "H 1.895 -0.039 3.612", "H 1.729 -2.395 3.154", "H -0.212 -1.179 3.884", "H -2.106 -1.973 -0.689", "H -2.696 -0.950 1.402", "H -2.353 0.416 -0.551", "H 0.872 0.427 -2.698", "H 0.912 -1.761 -1.776", "H 0.873 -2.900 0.054", "H -0.455 2.307 0.710", "H -1.243 3.461 -0.007", "H -0.115 2.388 -3.103", "H -0.299 2.140 -1.574"]}, "run_times": ["search by a learned potential (OrbMol-v2) plus a model of solvation, 4 runs (11 to 23 atoms): 16 to 1,261 s each on 16 vCPUs (AMD EPYC).", "convergence of saddles, with the descents to their ends, by B3LYP-D4 in C-PCM water, in PySCF, 8 runs (23 atoms): 283 to 1,532 s each on 8 vCPUs (AMD EPYC, Intel Xeon).", "relaxation of the lowest candidates by B3LYP-D4 in C-PCM water, in PySCF, 4 runs (23 atoms): 339 to 459 s each on 8 vCPUs (AMD EPYC, Intel Xeon).", "vibrations by B3LYP-D4 in C-PCM water, in PySCF, 6 runs (23 atoms): 518 to 899 s each on 16 vCPUs (AMD EPYC).", "def2-TZVPD single points in PySCF, in four functionals in SMD water, and in ωB97M-V also in C-PCM and a vacuum, 16 runs (3 to 23 atoms): 18 to 1,048 s each on 4 vCPUs (AMD EPYC, Intel Xeon).", "relaxation of the lowest candidates by B3LYP-D4 in C-PCM water, in PySCF, 5 runs (3 to 12 atoms): 17 to 139 s each on 4 vCPUs (AMD EPYC).", "vibrations by B3LYP-D4 in C-PCM water, in PySCF, 5 runs (3 to 12 atoms): 7 to 341 s each on 4 vCPUs (AMD EPYC).", "search by a learned potential (OrbMol-v2) plus a model of solvation, 2 runs (3 to 4 atoms): 10 to 60 s each on 4 vCPUs (AMD EPYC)."]}